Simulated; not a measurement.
{"formula": "Sr3Au4Si4", "space_group": "Immm", "property": "optical response and colour of a metal", "method": {"name": "r²SCAN", "program": "dft", "known_error": "In our tests on 21 metals, its reflectance near 633 nm missed the measured one by 4 percentage points in the median, but by 19 to 28 in copper, TiN and AuAl₂, and in an earlier test by 38 in VN."}, "notes": ["The spectrum is that of independent particles, without local fields or spin–orbit coupling. The free electrons' damping isn't calculated, but taken as 0.1 eV. The transitions between bands are smeared by 0.1 eV, and their lifetimes, which would smooth peaks and dips, are left out.", "A reflectance is a flat surface's at normal incidence, and the colour is that of its mirror reflection in daylight. They and ε are means over polarisations. The film is free-standing and has that mean ε, and the sunlight is AM1.5G. The sphere is far smaller than the wavelength, and a value for a range is a mean over photon energy.", "r²SCAN puts the filled d bands of Au too high, so any transitions from them begin too low, in a true metal by some tenths of an eV.", "The lowest plasmon is taken as the first energy at which ε₁ rises through zero with an ε₂ under 2, or under 5 if that zero is sharp. The strongest peak of energy loss can lie far higher. Over 8 eV ε₁ often grazes zero, so the plasmon can be many eV wide, and another zero could have counted. Its energy hasn't been tested against measurement."], "values": {"unscreened_plasma_energy_of_free_electrons_eV": 4.05, "least_unscreened_plasma_energy_over_polarisations_eV": 3.55, "polarisation_of_plasmon_and_onset": "along a", "lowest_plasmon_eV": 13.03, "interband_onset_eV": null, "reflectance_percent": {"450 nm": 40, "550 nm": 54, "633 nm": 52, "650 nm": 52}, "permittivity_at_633_nm": {"ε1": -0.19, "ε2": 10}, "interband_ε2": {"0.5 eV": 50, "0.75 eV": 41, "1 eV": 28, "1.25 eV": 17, "1.5 eV": 11, "2 eV": 10, "3 eV": 7.1, "5 eV": 7.1}, "plasmonic_quality_−ε1/ε2_at_633_nm": 0.02, "colour_CIELAB": {"L*": 78, "a*": -6, "b*": 12, "C*": 14}, "sunlight_absorbed_by_an_opaque_piece_percent": 44, "daylight_through_a_10_nm_film_percent": 38, "width_of_hyperbolic_range_eV": 0.35, "absorption_of_a_small_sphere_in_water_um2_per_um3": {"400 to 700 nm": 26, "700 to 1350 nm": 8.0}, "mean_interband_ε2_from_800_to_2500_nm": 28}, "structure": {"cell": {"a": 4.383, "b": 4.517, "c": 24.735}, "sites": [["Sr", "2a", 0, 0, 0], ["Sr", "4j", 0.5, 0, 0.1477], ["Au", "4i", 0, 0, 0.2493], ["Au", "4j", 0.5, 0, 0.4035], ["Si", "4i", 0, 0, 0.4521], ["Si", "4j", 0.5, 0, 0.3032]], "relaxed_in": "r²SCAN", "starting_structure": "a calculated one from the Alexandria database"}, "ground_state": {"method": "r²SCAN", "program": "dft", "energy_above_hull_meV_per_atom": 21, "magnetic_order": "none"}, "notes_on_the_results": {"notes": ["The free electrons' plasma energy is 4.05 eV (4.7 along a, 3.8 along b and 3.5 along c). The plasmon is given for light polarised along a, where the crystal conducts best. That polarisation's ε₁ first rises through zero at 3.11 eV, but with an ε₂ of 7.7 that is too damped to count as a plasmon. The lowest zero that is sharp, or has little loss, is the plasmon at 13.03 eV.", "Up to 8 eV, the mean ε₂ of the transitions between bands has a local peak of 12 at 2.2 eV. For light polarised along a, the ε₂ of the transitions between bands is already over 1 at 0.3 eV, the lowest energy that is looked at, so no onset is given. A clear window, in which it stays under 1 just above the plasmon, is looked for only where the plasmon lies under 5 eV.", "At 633 nm, by axis, ε is −1.4 + 13i along a, 11 + 9.2i along b and −9.9 + 8.1i along c. Depending on the polarisation, it reflects 49% along a, 36% along b and 70% along c, a contrast of 34 points.", "Between 0.5 and 5 eV, a small sphere of it in water absorbs with its most prominent peak at 2.63 eV, where its cross-section for each volume is 38 μm² per μm³ and ε is −2.4 + 4.3i for the polarisation that absorbs most. By 5 eV that cross-section has risen further, to 53. The sphere's plasmon needs ε₁ near −3.5 and a small ε₂.", "From 1.66 eV to 2.01 eV the crystal is hyperbolic: ε₁ is negative for one polarisation and positive for another, and in both larger in size than ε₂. The loss matters least at 1.84 eV, where ε is −2.0 + 13i along a, 8.8 + 6.3i along b and −12 + 8.7i along c. Its lower end is set by the positive ε₁, and just beyond it ε is 5.5 + 5.7i along b. Its upper end is set by the positive ε₁, and just beyond it ε is 11 + 11i along b."]}, "run_times": {"this_property": ["r²SCAN single point with independent-particle optics (11 atoms, 240 k-points, 85 empty bands): 48 min on 4 vCPUs (AMD EPYC)."]}}